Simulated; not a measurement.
{"material": "amorphous B₆₀C₁₇N₁₅H₈ at 2.468 g/cm³", "family": "covalent amorphous films", "design": {"base": "B", "second": "H", "second_percent": 8, "third": "N", "third_percent": 15, "fourth": "C", "fourth_percent": 17, "packing": 87}, "nominal_atomic_percent": {"B": 60.0, "C": 17.0, "H": 8.0, "N": 15.0}, "method": "One cell of this glass, which learned potentials quenched from the melt and DFT then relaxed. One cell's values scatter about the glass's. Springs hindered gas molecules from forming while it was hot, and where there is Si they also hinder any O from bonding to C or H. The density is an input. So fast a quench leaves far more dangling bonds than a real film has, and the composition may really crystallise or unmix. VASP then calculated the cells in r²SCAN+rVV10 at one k-point, without spin. A cell counts as relaxed if no force is over 0.15 eV/Å. A learned potential proposes how the ions follow a strain or a field, and directions in which it slides are pinned. That can leave one cell's modulus a fifth too high. The moduli are Voigt's averages, an upper bound. Neighbours are counted within 0.4 Å of the sum of their covalent radii but not across four-membered rings, and their means are over the atoms other than hydrogen. The mean bond length averages each kind of bond's median, and leaves out bonds to hydrogen. The formation energy is from the elements' crystals and molecules, whose runs had their own cutoff and k-meshes, with no correction. The electrons' responses are plain r²SCAN's. The spectrum is of independent electrons on a finer mesh, with the empty bands raised by HSE06's shift. The index is at 633 nm, from ε∞ in a finite field, with that spectrum's dispersion. A defect's absorption can pull a cell's index below √ε∞.", "check_against_measurements": {"summary": "Against measurements on deposited films, at their measured densities, this method's mean error, and its root-mean-square error in a change, were: Young's modulus 15% high and 31% (9 cases, and 4 with no value); index 31% high and 76% (10 cases, and 7 with no value); dielectric constant κ 4% low and 23% (13 cases, and 1 with no value). Over amorphous materials of all sorts, they were 1% high and 2% for 50 bond lengths, and 1% high and 13% for 53 coordination numbers. The index did no better than predicting no change. No formation energy or thermal conductivity was compared.", "properties": {"Young's modulus": {"bar": "missed, with an error in a change of 31%, against a bar of 22% and 143% for predicting no change", "least_change_taken_as_resolved": "37%"}, "dielectric constant κ": {"bar": "missed, with an error in a change of 23%, against a bar of 15% and 40% for predicting no change", "least_change_taken_as_resolved": "27%"}, "mean bond length": {"bar": "missed, with an error in a change of 2.7% among films, against a bar of 2% and 22% for predicting no change", "least_change_taken_as_resolved": "4%"}, "mean coordination number": {"bar": "missed, with an error in a change of 13% (15% among films), against a bar of 10% and 69% for predicting no change", "least_change_taken_as_resolved": "17%"}}, "failed": {"refractive index": "an error in a change of 76%, against a bar of 3.5% and 18% for predicting no change"}}, "atoms_in_the_cell": {"B": 63, "C": 18, "H": 9, "N": 16}, "density_g_per_cm3": 2.468, "youngs_modulus_gpa": 358.357, "mean_coordination": 4.258, "mean_bond_length_angstrom": 1.642, "formation_energy_ev_per_atom": -0.073, "pressure_gpa": 1.582, "bulk_modulus_gpa": 199.94, "shear_modulus_gpa": 149.156, "hse06_gap_between_levels_at_gamma_ev": 0.759, "failures": ["It gave no response to a field. Its ε∞ was very uneven or far too large, as a level in the gap can make it, and is left out."], "structure_from_the_learned_potential": {"cubic_cell_side_angstrom": 9.128, "positions_angstrom": {"B": [[1.705, 0.69, 8.728], [1.767, 4.989, 3.007], [5.348, 3.569, 1.421], [4.883, 6.465, 5.755], [2.821, 7.091, 7.046], [0.992, 8.54, 2.577], [8.45, 5.921, 2.658], [8.895, 7.148, 1.51], [6.397, 4.719, 0.491], [2.318, 0.571, 4.336], [5.393, 4.074, 4.89], [7.749, 3.302, 3.519], [0.633, 4.43, 7.076], [4.139, 4.593, 2.107], [4.577, 5.835, 3.293], [7.089, 1.446, 4.984], [4.782, 3.291, 6.368], [6.497, 7.668, 1.337], [5.424, 3.496, 8.786], [3.866, 2.912, 1.918], [3.677, 7.867, 8.281], [4.127, 8.5, 2.756], [6.539, 8.557, 5.995], [4.745, 9.084, 7.817], [5.721, 5.314, 2.086], [2.08, 8.383, 7.946], [0.126, 8.107, 4.711], [1.884, 0.804, 7.078], [1.94, 5.047, 0.278], [0.735, 3.009, 8.019], [8.263, 0.495, 1.396], [3.87, 9.039, 5.539], [6.622, 2.036, 2.313], [2.581, 1.13, 0.98], [8.605, 0.864, 7.054], [3.295, 2.462, 5.706], [9.03, 5.404, 0.999], [2.556, 8.409, 0.514], [5.826, 4.526, 7.259], [7.84, 4.122, 5.658], [8.162, 0.047, 5.363], [8.071, 3.166, 1.3], [5.792, 6.326, 0.637], [3.128, 4.843, 5.216], [2.746, 3.788, 2.628], [2.285, 2.667, 1.333], [4.895, 6.577, 8.322], [6.972, 5.398, 3.251], [8.332, 4.119, 8.036], [2.625, 6.637, 2.073], [4.549, 1.676, 3.681], [2.615, 7.174, 4.387], [0.683, 5.56, 5.145], [2.172, 4.1, 7.727], [6.404, 1.899, 8.859], [1.854, 5.84, 7.743], [8.847, 7.456, 6.818], [4.946, 0.58, 1.255], [0.929, 2.021, 2.47], [5.677, 1.669, 6.001], [6.237, 2.76, 7.377], [0.936, 6.565, 0.174], [7.386, 6.328, 4.787]], "C": [[2.677, 1.018, 5.813], [4.708, 2.611, 4.878], [1.75, 3.503, 0.091], [7.451, 1.794, 0.939], [2.812, 5.252, 1.582], [7.963, 4.44, 0.386], [8.983, 3.382, 2.6], [0.673, 1.469, 7.851], [0.946, 7.205, 7.791], [6.896, 4.426, 4.509], [0.252, 4.181, 5.575], [5.057, 1.933, 2.172], [6.146, 7.254, 5.14], [8.825, 6.702, 5.353], [7.825, 8.629, 6.948], [1.524, 8.342, 4.051], [3.164, 3.8, 6.448], [1.535, 7.529, 1.425]], "H": [[0.601, 3.348, 0.195], [6.323, 9.048, 8.915], [8.91, 5.242, 7.592], [5.775, 7.658, 4.203], [1.7, 1.678, 3.602], [0.058, 1.965, 5.289], [4.25, 3.414, 8.667], [6.231, 9.025, 2.856], [0.861, 3.395, 5.139]], "N": [[5.144, 0.264, 6.409], [5.61, 8.586, 2.174], [3.631, 7.084, 3.107], [0.347, 4.804, 2.498], [0.323, 0.663, 2.173], [5.223, 5.884, 7.133], [3.492, 0.077, 1.448], [8.381, 1.554, 5.744], [2.038, 5.694, 4.522], [7.851, 8.201, 1.234], [5.54, 0.614, 8.923], [3.931, 0.344, 3.931], [7.249, 3.941, 7.004], [3.476, 7.458, 5.682], [7.196, 1.982, 3.625], [4.471, 5.253, 4.703]]}}, "structure_relaxed_by_dft": {"cubic_cell_side_angstrom": 9.128, "positions_angstrom": {"B": [[1.734, 0.664, 8.731], [1.727, 4.953, 3.069], [5.29, 3.558, 1.318], [4.882, 6.485, 5.719], [2.836, 7.088, 7.041], [1.012, 8.614, 2.6], [8.381, 5.937, 2.653], [8.902, 7.179, 1.494], [6.306, 4.71, 0.418], [2.286, 0.607, 4.36], [5.398, 4.072, 4.906], [7.782, 3.258, 3.583], [0.607, 4.416, 7.073], [4.109, 4.574, 2.056], [4.579, 5.832, 3.28], [7.045, 1.462, 5.041], [4.776, 3.265, 6.382], [6.496, 7.7, 1.334], [5.351, 3.508, 8.718], [3.848, 2.893, 1.872], [3.691, 7.852, 8.304], [4.15, 8.492, 2.788], [6.535, 8.532, 6.0], [4.747, 9.084, 7.842], [5.69, 5.309, 2.032], [2.093, 8.338, 8.0], [0.111, 8.128, 4.711], [1.934, 0.84, 7.124], [1.957, 5.036, 0.288], [0.729, 2.977, 8.026], [8.261, 0.52, 1.41], [3.89, 9.025, 5.54], [6.587, 1.961, 2.344], [2.668, 1.13, 0.921], [8.569, 0.844, 7.1], [3.289, 2.443, 5.707], [8.921, 5.465, 1.032], [2.498, 8.436, 0.549], [5.793, 4.52, 7.137], [7.854, 4.117, 5.621], [8.11, 0.054, 5.294], [8.081, 3.166, 1.278], [5.745, 6.365, 0.643], [3.135, 4.858, 5.201], [2.696, 3.79, 2.582], [2.248, 2.63, 1.332], [4.904, 6.549, 8.298], [6.922, 5.396, 3.202], [8.279, 4.134, 8.01], [2.603, 6.643, 2.103], [4.573, 1.647, 3.707], [2.62, 7.179, 4.374], [0.697, 5.565, 5.118], [2.181, 4.102, 7.691], [6.4, 1.89, 8.833], [1.856, 5.831, 7.775], [8.846, 7.426, 6.782], [4.97, 0.559, 1.264], [0.89, 2.09, 2.401], [5.678, 1.659, 6.041], [6.269, 2.706, 7.373], [0.932, 6.562, 0.158], [7.415, 6.331, 4.724]], "C": [[2.703, 1.002, 5.849], [4.693, 2.609, 4.874], [1.731, 3.509, 0.099], [7.416, 1.82, 0.966], [2.755, 5.24, 1.626], [7.903, 4.462, 0.366], [8.962, 3.4, 2.59], [0.65, 1.447, 7.891], [0.962, 7.182, 7.748], [6.908, 4.406, 4.465], [0.273, 4.187, 5.558], [5.043, 1.922, 2.182], [6.16, 7.249, 5.112], [8.849, 6.699, 5.349], [7.828, 8.59, 6.924], [1.529, 8.355, 4.068], [3.121, 3.803, 6.412], [1.502, 7.54, 1.47]], "H": [[0.583, 3.484, 0.194], [6.369, 9.049, 8.899], [8.908, 5.24, 7.577], [5.784, 7.667, 4.178], [1.799, 1.642, 3.656], [0.073, 1.945, 5.363], [4.159, 3.557, 8.62], [6.261, 8.988, 2.901], [0.892, 3.395, 5.136]], "N": [[5.146, 0.238, 6.424], [5.632, 8.587, 2.202], [3.639, 7.078, 3.105], [0.308, 4.836, 2.54], [0.318, 0.713, 2.199], [5.21, 5.889, 7.088], [3.52, 0.055, 1.453], [8.381, 1.515, 5.767], [2.048, 5.694, 4.496], [7.857, 8.227, 1.224], [5.563, 0.586, 8.941], [3.974, 0.323, 3.959], [7.241, 3.908, 6.963], [3.495, 7.455, 5.676], [7.184, 1.958, 3.641], [4.471, 5.252, 4.677]]}}, "run_times": ["melt and quenches on learned NEPs in LAMMPS, and an anneal on PET-MAD-S 1.6, 6 runs (106 to 108 atoms): 6,248 to 6,884 s each on 4 vCPUs (AMD EPYC).", "r²SCAN+rVV10 relaxation in VASP, 6 runs (106 to 108 atoms): 292 to 818 s each on 16 vCPUs (AMD EPYC, Intel Xeon).", "r²SCAN response to a field in VASP, 3 runs (106 atoms): 337 to 850 s each on 16 vCPUs (AMD EPYC, Intel Xeon).", "r²SCAN+rVV10 force constants in VASP, 3 runs (106 atoms): 313 to 718 s each on 16 vCPUs (AMD EPYC).", "r²SCAN+rVV10 elastic constants in VASP, 6 runs (106 to 108 atoms): 606 to 955 s each on 16 vCPUs (AMD EPYC).", "HSE06 levels in VASP, 4 runs (106 atoms): 42 to 83 s each on 16 vCPUs (AMD EPYC).", "r²SCAN optical spectrum in VASP, 4 runs (106 atoms): 166 to 230 s each on 16 vCPUs (AMD EPYC, Intel Xeon).", "r²SCAN response to a field in VASP, with no result: 4,113 s on 16 vCPUs (AMD EPYC)."]}